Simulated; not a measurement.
{"formula": "Sc2FePt3Si4", "space_group": "P-4m2", "property": "magnetic ground state among collinear orders", "method": {"name": "r²SCAN", "program": "dft", "known_error": "On metals of V to Ni other than oxides and halides in our tests, it told rightly whether a magnet has a net moment or is an antiferromagnet in 82 of 96, made strong magnets' net moments 14% too large on average, and gave moments to 13 of 22 that have no magnetic order. Its competing phases and elements may have used any of our builds. Put on one zero, their energies agreed within 0.13 meV per atom in nine of ten, but about one magnetic run in fifty ended in another state."}, "notes": ["The moments are spins alone, and a site's is that within a sphere whose radius is about 0.4 of its atom's shortest bond.", "A label such as Si3 counts that element's sites, in the structure's order.", "The values with spin–orbit coupling rest on a further run, with no atom moved and the spins started along c. All the others leave it out.", "r²SCAN puts the magnetic metals Cr, Fe and Co too low in energy beside many of their compounds, so one that has been made can seem unstable, most of all where that element is among its competing phases.", "Plain r²SCAN's moments in the antiferromagnetic metals that we tested were about right where the measured ones are large, but 1 to 2 μB too high where those are about 2 μB or less. Plain r²SCAN also gives moments, small or large, to many metals that have no magnetic order."], "caution": "Some of these results are doubtful; see the notes after them.", "structure": {"cell": {"a": 3.885, "c": 10.462}, "sites": [["Sc", "2g", 0, 0.5, 0.2336], ["Fe", "1a", 0, 0, 0], ["Pt", "1b", 0.5, 0.5, 0], ["Pt", "2g", 0, 0.5, 0.6384], ["Si", "1c", 0.5, 0.5, 0.5], ["Si", "1d", 0, 0, 0.5], ["Si", "2g", 0, 0.5, 0.8641]], "relaxed_in": "r²SCAN", "starting_structure": "a calculated one from the Alexandria database"}, "values": {"magnetic_order": "antiferromagnetic", "kind_of_order_is_decided_in_this_method": true, "net_moment_μB_per_formula_unit": 0.0, "site_moments_μB": {"Fe": [2.21, -2.21], "Si3": [0.04, -0.04, 0.0]}, "with_spin_orbit": {"sizes_of_spin_moments_μB": {"Fe": 2.21}}, "without_it_on_the_same_k_points": {"sizes_of_spin_moments_μB": {"Fe": 2.23}}, "list_of_orders": [{"order": "the ground state's order (spins opposed in half of the Fe–Fe pairs at 3.89 Å and none at 10.43 Å)", "energy_meV_per_magnetic_atom": -95}, {"order": "spins opposed in half of the Fe–Fe pairs at 3.89 Å and all at 10.43 Å", "energy_meV_per_magnetic_atom": -87}, {"order": "spins opposed in all of the Fe–Fe pairs at 3.89 Å and all at 10.43 Å", "energy_meV_per_magnetic_atom": -11.6}, {"order": "parallel spins", "energy_meV_per_magnetic_atom": 0}]}, "ground_state": {"method": "r²SCAN", "program": "dft", "energy_above_hull_meV_per_atom": 70}, "notes_on_the_results": {"notes": ["By their coarse meshes of k-points, the list's energies can be several meV off.", "Spins are opposed in half of the Fe–Fe pairs at 3.89 Å and in all at 5.49 Å. The spins form alternating (100) layers, 3.9 Å apart.", "This is the lowest state found from 11 collinear starts. The list's distances and energies, per Fe, are from rougher runs with fewer k-points, on one structure close to the final one. With the two compared states relaxed and with the full k-points, this state lies 105 meV per Fe below parallel spins. The list leaves out further states, from +5.2 up.", "In its magnetic order, a distortion strains the crystal by up to 1.1% and shifts atoms by up to 0.05 Å, which is averaged out in the structure that is given."]}}